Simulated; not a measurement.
{"formula": "PtGaS", "space_group": "P2_1", "property": "elastic stiffness", "method": {"name": "r²SCAN, from the stresses under strains of about 1% with the atoms relaxed, at 0 K", "program": "dft", "known_error": "In our tests of r²SCAN on semiconductors and insulators without moments, the bulk modulus was typically 6% from the measured one (167 crystals), and the shear modulus 4%, mostly too high (57). The strained cells have tetrahedra with Blöchl's correction."}, "notes": ["The constants are the independent ones, in Voigt's notation, with x along a and y in the plane of a and b.", "The first three moduli are a polycrystal's, as Hill's means of Reuss's and Voigt's bounds, and they give the sound speeds and the Debye temperature. The hydrostatic bulk modulus is a single crystal's, in the limit of zero pressure. The minimum conductivity is Cahill's estimate of what vibrations alone would carry in the same solid fully disordered, at high temperature, and isn't the crystal's.", "An elastically stable crystal can still have unstable vibrations.", "The values leave out spin–orbit coupling."], "caution": "The crystal's structure or ground state is in some doubt; see the notes after the results.", "structure": {"cell": {"a": 6.08, "b": 6.08, "c": 6.179, "beta": 114.59}, "sites": [["Pt", "2a", 0.2123, 0, 0.4579], ["Pt", "2a", 0.2398, 0.4982, 0.9487], ["Ga", "2a", 0.1624, 0.8677, 0.0589], ["Ga", "2a", 0.348, 0.3672, 0.3781], ["S", "2a", 0.1695, 0.6151, 0.5545], ["S", "2a", 0.3518, 0.107, 0.8664]], "relaxed_in": "r²SCAN", "starting_structure": "a calculated one from the Alexandria database"}, "values": {"bulk_modulus_GPa": 127, "shear_modulus_GPa": 65.7, "young_modulus_GPa": 168, "poisson_ratio": 0.28, "elastically_stable": true, "elastic_constants_GPa": {"C11": 223, "C12": 73.9, "C13": 84.0, "C22": 232, "C23": 69.0, "C33": 236, "C44": 55.8, "C55": 64.7, "C66": 63.3, "C15": 11.8, "C25": -17.3, "C35": -12.9, "C46": -12.6}, "density_g_per_cm3": 9.49, "hydrostatic_bulk_modulus_GPa": 126, "bulk_modulus_bounds_GPa": [126, 127], "shear_modulus_bounds_GPa": [63.7, 67.7], "universal_anisotropy_index": 0.32, "bulk_over_shear_modulus": 1.93, "young_moduli_along_x_y_z_GPa": [176, 194, 193], "linear_compressibilities_along_x_y_z_per_TPa": [2.55, 2.8, 2.56], "longitudinal_sound_speed_km_per_s": 4.75, "transverse_sound_speed_km_per_s": 2.63, "mean_sound_speed_km_per_s": 2.93, "debye_temperature_K": 337, "minimum_lattice_thermal_conductivity_W_per_m_K": 0.83}, "ground_state": {"method": "r²SCAN", "program": "dft", "energy_above_hull_meV_per_atom": 117, "magnetic_order": "none"}, "notes_on_the_results": {"notes": ["The remaining notes are on the crystal's structure and ground state.", "In r²SCAN, a gap as narrow as this crystal's is often half the real one, or less."]}, "run_times": {"this_property": ["r²SCAN relaxation in a fixed cell for the elastic constants, 8 runs (12 atoms, 11×11×11 k-mesh): from 47 s to 2.6 min (both of those: 6 steps) on 16 vCPUs, summing to 12 min."]}}